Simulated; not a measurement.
{"formula": "Na4Al3Si3O12I", "space_group": "P-43n", "property": "Bader charges", "method": {"name": "r²SCAN, with Bader's analysis of the density", "program": "our DFT code", "known_error": "In our tests on over 100 crystals, our DFT code's and VASP's mean charges of an element differed by 0.01 e in the median, and by about 0.3 e at most, in perchlorates, where our DFT code's match a calculation with all the electrons."}, "notes": ["A Bader charge is not an oxidation state: in a salt it's usually smaller, and in an alloy it also counts how the atoms share the space.", "Our own script averages the atoms' charges, and gives any maximum of the density on a bond between two like atoms of a non-metal or metalloid to those atoms.", "The values leave out spin–orbit coupling.", "The remaining notes are on the crystal's structure and ground state.", "The gap in r²SCAN is typically 20 to 30% too narrow, by our tests.", "With spin–orbit coupling a gap in r²SCAN is usually too narrow, so it needn't be nearer the real one than the gap without."], "caution": "The crystal's structure or ground state is in some doubt; see the notes after the results.", "values": {"mean_charges_e": {"Na": 0.89, "Al": 2.58, "Si": 3.34, "O": -1.71, "I": -0.84}, "mean_basin_volumes_Å3": {"Na": 9.5, "Al": 3.5, "Si": 2.8, "O": 19.9, "I": 69.3}}, "structure": {"cell": {"a": 9.005}, "sites": [["Na", "8e", 0.199, 0.199, 0.199], ["Al", "6c", 0.25, 0.5, 0], ["Si", "6d", 0.25, 0, 0.5], ["O", "24i", 0.0522, 0.3584, 0.6514], ["I", "2a", 0, 0, 0]], "relaxed_in": "r²SCAN", "starting_structure": "a measured one from the Crystallography Open Database"}, "ground_state": {"method": "r²SCAN", "program": "our DFT code", "energy_above_hull_meV_per_atom": 0, "magnetic_order": "none"}, "notes_on_the_results": {"notes": ["The remaining notes are on the crystal's structure and ground state.", "The ground state's band edges weren't searched for again with spin–orbit coupling, so its gap with that may be too wide."]}, "run_times": {"this_property": ["Our DFT code, r²SCAN single point with Bader charges (46 atoms, 54 k-points): 20 s on 16 vCPUs (AMD EPYC)."]}}